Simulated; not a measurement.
{"formula": "Nb5Pd4As4", "space_group": "I4/m", "property": "optical response and colour of a metal", "method": {"name": "r²SCAN", "program": "dft", "known_error": "In our tests on 21 metals, its reflectance near 633 nm missed the measured one by 4 percentage points in the median, but by 19 to 28 in copper, TiN and AuAl₂, and in an earlier test by 38 in VN."}, "notes": ["The spectrum is that of independent particles, without local fields or spin–orbit coupling. The free electrons' damping isn't calculated, but taken as 0.1 eV. The transitions between bands are smeared by 0.1 eV, and their lifetimes, which would smooth peaks and dips, are left out.", "A reflectance is a flat surface's at normal incidence, and the colour is that of its mirror reflection in daylight. They and ε are means over polarisations. The film is free-standing and has that mean ε, and the sunlight is AM1.5G. The sphere is far smaller than the wavelength, and a value for a range is a mean over photon energy.", "The lowest plasmon is taken as the first energy at which ε₁ rises through zero with an ε₂ under 2, or under 5 if that zero is sharp. The strongest peak of energy loss can lie far higher. Over 8 eV ε₁ often grazes zero, so the plasmon can be many eV wide, and another zero could have counted. Its energy hasn't been tested against measurement."], "structure": {"cell": {"a": 10.549, "c": 3.78}, "sites": [["Nb", "2a", 0, 0, 0], ["Nb", "8h", 0.3119, 0.3819, 0], ["Pd", "8h", 0.1112, 0.5963, 0], ["As", "8h", 0.0659, 0.2444, 0]], "relaxed_in": "r²SCAN", "starting_structure": "a measured one from the Crystallography Open Database"}, "values": {"unscreened_plasma_energy_of_free_electrons_eV": 2.42, "least_unscreened_plasma_energy_over_polarisations_eV": 2.31, "polarisation_of_plasmon_and_onset": "along c", "lowest_plasmon_eV": 21.16, "interband_onset_eV": null, "reflectance_percent": {"450 nm": 50, "550 nm": 51, "633 nm": 50, "650 nm": 51}, "permittivity_at_633_nm": {"ε1": 4.3, "ε2": 20}, "interband_ε2": {"0.5 eV": 58, "0.75 eV": 52, "1 eV": 40, "1.25 eV": 38, "1.5 eV": 27, "2 eV": 20, "3 eV": 15, "5 eV": 9.8}, "colour_CIELAB": {"L*": 76, "a*": -1, "b*": 1, "C*": 1}, "sunlight_absorbed_by_an_opaque_piece_percent": 44, "daylight_through_a_10_nm_film_percent": 22, "width_of_hyperbolic_range_eV": 0.0, "absorption_of_a_small_sphere_in_water_um2_per_um3": {"400 to 700 nm": 13, "700 to 1350 nm": 4.7}, "mean_interband_ε2_from_800_to_2500_nm": 42}, "ground_state": {"method": "r²SCAN", "program": "dft", "energy_above_hull_meV_per_atom": 77, "magnetic_order": "none"}, "notes_on_the_results": {"notes": ["The free electrons' plasma energy is 2.42 eV (2.3 across c and 2.6 along c). The plasmon is given for light polarised along c, where the crystal conducts best. That polarisation's ε₁ first rises through zero at 0.43 eV, but with an ε₂ of 59 that is too damped to count as a plasmon. The lowest zero that is sharp, or has little loss, is the plasmon at 21.16 eV.", "For light polarised along c, the ε₂ of the transitions between bands is already over 1 at 0.3 eV, the lowest energy that is looked at, so no onset is given. A clear window, in which it stays under 1 just above the plasmon, is looked for only where the plasmon lies under 5 eV.", "The absorption of a small sphere of it in water has no strong, clear peak between 0.5 and 5 eV, but rises to 51 μm² per μm³ by 5 eV. The sphere's plasmon needs ε₁ near −3.5 and a small ε₂.", "From 2.55 eV to 3.04 eV, ε₁ is negative for one polarisation and positive for another, and that is the widest of several such stretches. But to count as hyperbolic it has to be larger in size than ε₂ in both, and no such range is 0.05 eV wide. Within that stretch it comes nearest at 2.76 eV, where ε is 2.9 + 16i across c and −2.2 + 17i along c."]}, "run_times": {"this_property": ["r²SCAN single point with independent-particle optics (13 atoms, 324 k-points, 109 empty bands): 31 min on 4 vCPUs (AMD EPYC)."]}}